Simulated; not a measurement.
{"formula": "Mn2PaF11", "space_group": "C2/c", "property": "magnetic ground state among collinear orders", "method": {"name": "r²SCAN+U (U = 1.7 eV on Mn)", "program": "dft", "known_error": "On oxides and halides with a U in our tests, it told rightly whether a magnet has a net moment or is an antiferromagnet in 158 of 184, missed measured ordered moments by 0.3 μB on average, and gave an order to 10 of 11 that really have none."}, "notes": ["The moments are spins alone, and a site's is that within a sphere whose radius is about 0.4 of its atom's shortest bond.", "The values with spin–orbit coupling rest on a further run, with no atom moved and the spins started along c. All the others leave it out.", "Few compounds of Pa have been made, so a missing competing phase is likelier than usual.", "In our tests on five chlorides and bromides, the gap in r²SCAN with a U was up to 1.5 eV too narrow. We have tested no fluoride, whose gap may be several eV too narrow."], "caution": "Some of these results are doubtful; see the notes after them.", "values": {"magnetic_order": "antiferromagnetic", "kind_of_order_is_decided_in_this_method": true, "net_moment_μB_per_formula_unit": 0.0, "site_moments_μB": {"Mn": [3.15, -3.15]}, "with_spin_orbit": {"sizes_of_spin_moments_μB": {"Mn": 3.15}}, "without_it_on_the_same_k_points": {"sizes_of_spin_moments_μB": {"Mn": 3.15}}, "list_of_orders": [{"order": "the ground state's order (spins opposed in all of the Mn–Mn pairs at 3.81 Å, half at 4.54 Å, all at 5.71 Å, all at 5.95 Å and none at 5.97 Å)", "energy_meV_per_magnetic_atom": -8.0}, {"order": "spins opposed in all of the Mn–Mn pairs at 3.81 Å, half at 4.54 Å, all at 5.71 Å, none at 5.95 Å and all at 5.97 Å", "energy_meV_per_magnetic_atom": -7.9}, {"order": "spins opposed in all of the Mn–Mn pairs at 3.81 Å, half at 4.54 Å, none at 5.71 Å, none at 5.95 Å and all at 5.97 Å", "energy_meV_per_magnetic_atom": -7.8}, {"order": "spins opposed in all of the Mn–Mn pairs at 3.81 Å, half at 4.54 Å, none at 5.71 Å, all at 5.95 Å and none at 5.97 Å", "energy_meV_per_magnetic_atom": -7.6}, {"order": "parallel spins", "energy_meV_per_magnetic_atom": 0}]}, "structure": {"cell": {"a": 13.517, "b": 8.5, "c": 8.535, "beta": 127.93}, "sites": [["Mn", "8f", 0.2487, 0.0922, 0.1569], ["Pa", "4e", 0, 0.253, 0.25], ["F", "4c", 0.25, 0.25, 0], ["F", "8f", 0.1106, 0.308, 0.5653], ["F", "8f", 0.1127, 0.0459, 0.4139], ["F", "8f", 0.117, 0.1997, 0.1516], ["F", "8f", 0.1159, 0.4669, 0.3101], ["F", "8f", 0.2442, 0.0515, 0.7946]], "relaxed_in": "r²SCAN+U (U = 1.7 eV on Mn)", "starting_structure": "a calculated one from the Alexandria database"}, "ground_state": {"method": "r²SCAN+U", "program": "dft", "energy_above_hull_meV_per_atom": 76}, "notes_on_the_results": {"notes": ["By their coarse meshes of k-points, the list's energies can be several meV off.", "Spins are opposed in all of the Mn–Mn pairs at 3.81 Å and in all at 4.53 Å. The spins form alternating (1 0 −1) layers, 1.6 to 2.7 Å apart. The pairs that F bridges at over 140° are Mn–F–Mn at 3.81 Å (180°), all opposed.", "This is the lowest state found from nine collinear starts. The list's distances and energies, per Mn, are from rougher runs with fewer k-points, on the structure relaxed from parallel spins. With the two compared states relaxed and with the full k-points, this state lies 8.1 meV per Mn below parallel spins. The list leaves out further states, from −4.0 up.", "The electrons with a U may settle in several states, and this is the lowest that a search found in this cell."]}}